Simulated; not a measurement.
{"formula": "La2W3O12", "space_group": "C2/c", "property": "surface energy and band edges", "of": {"face": "(0 1 0)", "termination": "4 O, with 2 O at 0.45 Å beneath it as cut"}, "method": {"name": "r²SCAN on a slab, with HSE06 for the band edges that are marked so", "program": "dft", "known_error": "In our tests on ten faces, ionisation energies were on average 0.4 eV off in HSE06 and 0.8 in r²SCAN, and up to 1.1 and 1.7 too low (MgO), and seven faces' affinities 0.3 and 0.4 eV off on average, and up to 0.9 and 1.2; the surface energy is untested."}, "notes": ["The cut breaks 9.2 La–O (2.55 Å) bonds per nm², for the two new faces together.", "The slab is bare and stoichiometric. A learned potential (PET-OMat) chose its cut and starting positions, from which r²SCAN relaxed it, with its middle held. A reconstruction may have been missed.", "The values leave out spin–orbit coupling.", "The remaining notes are on the crystal's structure and ground state.", "In a wide-gap oxide of Ti, V, Nb, Ta, Mo or W, the gap in r²SCAN is typically 0 to 15% below the measured edge of absorption, by our tests."], "values": {"surface_energy_J_per_m2": 0.48, "ionisation_energy_eV": 7.79, "electron_affinity_eV": 3.51, "ionisation_energy_hse06_eV": 8.54, "electron_affinity_hse06_eV": 3.19, "gap_at_face_eV": 4.28, "tensile_surface_stress_averaged_over_directions_N_per_m": 0.6, "outer_atoms_move_out_from_slab_middle_A": {"O": {"least": -0.08, "greatest": 0.03}}}, "structure": {"cell": {"a": 7.902, "b": 11.846, "c": 11.717, "beta": 109.42}, "sites": [["La", "8f", 0.1816, 0.1264, 0.096], ["W", "4e", 0, 0.8819, 0.25], ["W", "8f", 0.1543, 0.3537, 0.5464], ["O", "8f", 0.0123, 0.0404, 0.8853], ["O", "8f", 0.0685, 0.3001, 0.9617], ["O", "8f", 0.1179, 0.2126, 0.4266], ["O", "8f", 0.1373, 0.4613, 0.4413], ["O", "8f", 0.1909, 0.2043, 0.7803], ["O", "8f", 0.219, 0.4223, 0.69]], "relaxed_in": "r²SCAN", "starting_structure": "a calculated one from the Materials Project", "slab": {"atoms": 102, "thickness_A": 17.8, "surface_cell": {"a": 7.9, "b": 11.72, "gamma": 109.4}}}, "ground_state": {"method": "r²SCAN", "program": "dft", "energy_above_hull_meV_per_atom": 0, "magnetic_order": "none"}, "run_times": {"this_property": ["The learned potential PET-OMat, first guess at the structure, which DFT may not use (34 atoms): 9 s on 4 vCPUs (AMD EPYC).", "The learned potential PET-OMat, screening and relaxations of candidate slabs, 4 runs: from 4.3 min (at most 128 atoms, 1 face) to 23 min (at most 128 atoms, 12 faces) on 16 vCPUs, summing to 43 min.", "r²SCAN relaxation in a fixed cell, 6 runs (6 k-points, cell with vacuum): from 40 s (68 atoms, 7 steps) to 74 s (68 atoms, 12 steps) on 16 vCPUs (AMD EPYC), summing to 5.9 min.", "r²SCAN single point, 9 runs: from 11 s (34 atoms, 30 k-points) to 40 s (102 atoms, 6 k-points, cell with vacuum) on 16 vCPUs (AMD EPYC), summing to 3.3 min.", "r²SCAN single point, 2 runs (34 atoms, 24 k-points): 17 to 25 s each on 4 vCPUs (AMD EPYC).", "r²SCAN single point with band energies, 2 runs (102 atoms, 6 k-points, bands at 17 k-points, cell with vacuum): 86 to 96 s each on 16 vCPUs (AMD EPYC).", "r²SCAN single point with band energies (34 atoms, 12 k-points, bands at 1 k-point): 8 s on 4 vCPUs (AMD EPYC).", "HSE06 single point with band energies (34 atoms, 12 k-points, bands at 1 k-point): 33 s on 16 vCPUs (AMD EPYC).", "HSE06 single point (68 atoms, 4 k-points, cell with vacuum): 61 min on 16 vCPUs (AMD EPYC).", "HSE06 single point (68 atoms, 4 k-points, cell with vacuum): 58 min on 32 vCPUs (AMD EPYC).", "Together these used 62 vCPU-hours.", "These runs were for 4 cuts of its faces together."]}}